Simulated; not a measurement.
{"material": "amorphous SiO₂/largely crystalline HfO₂ with an oxide layer of 50% Lu and 50% Pa", "family": "dipole layers between amorphous silica and largely crystalline hafnia", "design": {"dopant": "Lu", "codopant": "Pa", "share": 50}, "added_cations_1e14_per_cm2": {"Lu": 3.63, "Pa": 3.63}, "method": "Learned potentials made this structure. NEP89 quenched the two films, and PET-MAD relaxed them, and then, with every mass set to 25 u, melted the middle of the stack at 5000 K, held it at 3200 K for 4.5 ps, cooled it to 1400 K in 9 ps and then to 100 K, and relaxed it. r²SCAN at 500 eV (PAW, Γ point, dipole correction) then relaxed it for up to 12 steps, towards 0.12 eV/Å. Atoms tagged 0 stayed where the potentials put them, and those tagged 2 moved as one body. The undoped stacks' and crystalline oxides' values were calculated beforehand in the DFT code, with the same PAW files. A threshold shift is the vacuum step of a blank, which is the same stack with a layer of HfO₂, less this stack's.", "check_against_measurements": "This method missed its check: for six elements, differences between mean shifts were 0.32 V off, where 0.25 was allowed and predicting no change gives 0.44. That supports a large change's direction, and not its size. The other quantities are unchecked. No measured shift was compared for Lu. No measured shift was compared for Pa.", "limits": "There is no silicon channel, gate metal or fixed charge, and the layer was put at the interface by hand. The potentials have no explicit long-range electrostatics. PET-MAD's energies favour large dipoles more than r²SCAN's do, so it probably exaggerates differences between layers. The slab's free faces can set its gap. The melt's height is fixed by an assumed volume for each oxide, which the added thickness mostly repeats.", "note": "This is one small glass. Its step scatters from glass to glass by 0.6 to 1.2 V, depending on the layer, so only the mean of many is a prediction. A state's shares are as the DFT code divides it among the atoms, and another division would give other shares.", "zero_of_the_shifts": "The blank only adds HfO₂ to HfO₂, which should shift nothing, yet its vacuum step lies 0.26 ± 0.05 V from that of the stack with no layer, for an unknown cause. So the zero of these shifts is unsure by about that much, and those from the blank were mostly more negative than the measured ones.", "threshold_shift_of_all_cells_V": {"mean": 0.011, "standard_error": 0.061, "cells": 128, "mean_from_the_stack_with_no_layer": 0.276}, "r2SCAN": {"vacuum_step_hafnia_less_silica_eV": -0.017, "slab_gap_eV": 1.75, "highest_filled_state_shares": {"Si": 0.0, "O": 0.95, "Hf": 0.05, "Lu": 0.0, "Pa": 0.0}, "lowest_empty_state_shares": {"Si": 0.0, "O": 0.1, "Hf": 0.0, "Lu": 0.0, "Pa": 0.89}, "threshold_shift_V": -1.376, "largest_force_left_eV_per_angstrom": 0.111, "dopants": {"Lu": {"effective_coordination_number": 5.04, "oxygen_bond_angstrom": 2.191, "share_of_its_oxygens_on_Si": 0.39, "share_of_its_oxygens_on_Hf": 0.57}, "Pa": {"effective_coordination_number": 4.88, "oxygen_bond_angstrom": 2.152, "share_of_its_oxygens_on_Si": 0.26, "share_of_its_oxygens_on_Hf": 0.63}}, "Si_O_Si_bridges": 42, "oxygens_on_one_Si": 12, "O_O_bonds": 0}, "structure_from_the_learned_potentials": {"cell_angstrom": [10.5, 10.5, 29.0], "elements": "Si O O O O O O O O O Si Si O Si O O O O O Si O O Si Si Si O O Si O O O O O Si Si Si Si O O O Si O Si O O Si O Si O O O O O O O Si Si O O Si O Si Si O O Si O O O O O Si Hf Hf O Hf Hf O O O Hf O Hf O O O O O O O O O O O Hf Hf O O O O O O O O O O O Hf O O O Hf O Hf Hf O Hf O O Hf O Hf Hf O O Hf O O Hf O O Hf Hf O Hf O O O Hf O Hf O O Hf O O Lu O Pa O O O Lu Pa Pa Pa O O O O O O O O O Lu Lu O", "tags": "010010000000111110100001100110100011110101010110101010110010011000011110111212122212222222211122112221121221121212111212122211122111212111121221111111111111111111111111", "positions_angstrom": [[1.001, 0.464, 6.026], [0.851, 8.843, 9.447], [0.733, 9.462, 5.4], [10.414, 1.648, 5.685], [1.278, 7.331, 11.621], [9.079, 9.995, 8.364], [3.467, 5.588, 7.238], [7.79, 6.24, 5.038], [2.524, 7.428, 5.413], [0.857, 7.606, 7.351], [3.625, 1.691, 6.49], [9.263, 5.832, 5.621], [6.744, 1.082, 11.861], [5.753, 10.316, 11.811], [9.17, 2.03, 12.389], [7.296, 3.707, 12.439], [7.062, 6.499, 11.546], [1.061, 4.887, 7.588], [3.211, 7.491, 10.111], [0.24, 6.236, 7.981], [2.949, 3.075, 6.977], [9.174, 3.035, 7.718], [0.988, 7.881, 5.749], [6.466, 5.668, 10.221], [9.241, 6.406, 15.708], [4.939, 6.402, 5.09], [7.831, 2.153, 5.66], [1.552, 0.745, 10.965], [10.475, 6.329, 9.576], [4.55, 7.909, 7.17], [4.917, 2.25, 9.642], [6.599, 3.22, 7.718], [0.977, 0.293, 7.632], [2.572, 4.368, 7.851], [7.749, 2.325, 11.64], [0.115, 10.163, 8.852], [10.358, 6.62, 11.202], [7.57, 8.993, 10.173], [10.41, 6.859, 5.028], [6.571, 8.942, 12.372], [3.802, 6.824, 6.205], [7.975, 2.447, 10.024], [9.294, 2.764, 6.094], [7.64, 4.861, 9.424], [5.089, 1.95, 5.822], [7.637, 8.039, 11.468], [2.908, 4.14, 9.44], [7.906, 3.385, 8.695], [1.361, 1.5, 12.356], [3.947, 0.714, 7.723], [4.642, 0.012, 12.974], [9.305, 6.053, 7.245], [0.16, 0.65, 10.14], [6.349, 5.993, 7.2], [10.325, 5.224, 11.951], [3.554, 2.844, 10.316], [7.565, 9.588, 8.694], [6.233, 4.165, 5.263], [2.258, 9.807, 11.298], [6.339, 5.727, 5.593], [6.504, 0.295, 8.468], [5.022, 0.736, 9.011], [1.976, 8.391, 10.542], [2.498, 0.951, 5.578], [7.126, 8.416, 7.675], [6.422, 2.822, 6.131], [9.533, 4.225, 5.369], [9.219, 7.727, 11.636], [5.853, 6.97, 9.444], [5.218, 4.859, 10.755], [2.54, 1.611, 10.036], [5.906, 7.376, 7.905], [0.825, 9.267, 15.477], [6.941, 5.498, 17.758], [8.47, 4.679, 18.606], [8.774, 7.057, 23.543], [1.811, 2.884, 19.843], [1.77, 8.311, 21.958], [3.615, 1.795, 19.707], [1.774, 0.337, 22.153], [3.523, 9.724, 22.442], [5.273, 8.312, 21.96], [5.079, 8.302, 19.802], [0.026, 5.907, 23.966], [3.523, 3.1, 23.914], [8.773, 5.585, 22.157], [0.023, 8.347, 23.915], [5.272, 3.061, 21.957], [7.019, 3.099, 23.913], [7.022, 8.35, 23.918], [3.524, 0.66, 23.967], [2.376, 7.978, 15.178], [1.577, 2.822, 14.474], [1.801, 4.367, 18.332], [3.523, 4.472, 22.442], [0.023, 9.722, 22.445], [3.786, 4.833, 16.6], [2.3, 0.003, 14.36], [0.024, 3.099, 23.911], [7.022, 0.66, 23.972], [1.774, 3.062, 21.957], [1.556, 9.576, 17.866], [8.19, 6.73, 16.898], [3.524, 5.91, 23.969], [6.578, 4.454, 15.99], [8.772, 8.312, 21.96], [5.275, 0.336, 22.153], [0.008, 0.423, 18.57], [5.717, 7.001, 15.098], [5.272, 5.586, 22.154], [5.635, 6.588, 18.789], [7.023, 9.722, 22.447], [4.867, 3.356, 14.344], [1.775, 7.057, 23.54], [4.931, 3.229, 16.47], [5.236, 9.475, 18.214], [8.804, 3.098, 19.886], [8.772, 0.335, 22.158], [0.008, 1.804, 20.09], [5.274, 1.807, 23.541], [6.784, 9.44, 20.242], [8.773, 1.808, 23.542], [5.273, 7.057, 23.543], [7.022, 5.911, 23.967], [3.501, 9.518, 20.286], [3.681, 5.374, 18.556], [7.233, 1.672, 19.817], [0.024, 0.66, 23.968], [1.774, 1.809, 23.54], [0.028, 4.297, 20.304], [9.674, 2.567, 17.878], [1.663, 8.477, 19.736], [7.022, 4.473, 22.442], [0.218, 9.786, 20.23], [0.024, 4.473, 22.441], [10.121, 7.727, 15.56], [3.457, 3.306, 11.848], [6.968, 4.101, 20.432], [6.921, 0.087, 18.608], [1.776, 5.587, 22.15], [10.451, 1.229, 13.806], [3.519, 8.351, 23.912], [8.772, 3.061, 21.958], [5.441, 2.762, 19.884], [3.569, 4.292, 20.279], [10.25, 5.185, 16.232], [3.369, 5.707, 11.267], [4.566, 9.79, 15.774], [4.15, 8.537, 14.42], [0.334, 0.771, 16.002], [0.326, 7.234, 19.24], [3.227, 7.181, 19.211], [10.42, 5.488, 18.476], [5.967, 5.353, 14.0], [3.328, 1.733, 13.862], [0.585, 2.936, 16.429], [8.72, 10.342, 17.927], [3.522, 1.83, 16.072], [8.39, 5.862, 14.386], [9.548, 2.786, 14.873], [10.222, 9.841, 13.901], [4.287, 6.369, 13.07], [1.659, 1.72, 18.103], [5.562, 1.605, 17.834], [4.971, 10.257, 10.358], [9.198, 4.194, 13.321], [3.586, 0.439, 17.888], [5.377, 4.077, 18.347]]}, "structure_after_r2SCAN": {"cell_angstrom": [10.5, 10.5, 29.0], "elements": "Si O O O O O O O O O Si Si O Si O O O O O Si O O Si Si Si O O Si O O O O O Si Si Si Si O O O Si O Si O O Si O Si O O O O O O O Si Si O O Si O Si Si O O Si O O O O O Si Hf Hf O Hf Hf O O O Hf O Hf O O O O O O O O O O O Hf Hf O O O O O O O O O O O Hf O O O Hf O Hf Hf O Hf O O Hf O Hf Hf O O Hf O O Hf O O Hf Hf O Hf O O O Hf O Hf O O Hf O O Lu O Pa O O O Lu Pa Pa Pa O O O O O O O O O Lu Lu O", "tags": "010010000000111110100001100110100011110101010110101010110010011000011110111212122212222222211122112221121221121212111212122211122111212111121221111111111111111111111111", "positions_angstrom": [[1.001, 0.464, 6.026], [0.797, 8.832, 9.426], [0.733, 9.462, 5.4], [10.414, 1.648, 5.685], [1.248, 7.358, 11.603], [9.079, 9.995, 8.364], [3.467, 5.588, 7.238], [7.79, 6.24, 5.038], [2.524, 7.428, 5.413], [0.857, 7.606, 7.351], [3.625, 1.691, 6.49], [9.263, 5.832, 5.621], [6.719, 1.121, 11.84], [5.722, 10.364, 11.792], [9.159, 2.067, 12.339], [7.293, 3.748, 12.404], [7.004, 6.527, 11.564], [1.061, 4.887, 7.588], [3.144, 7.446, 10.033], [0.24, 6.236, 7.981], [2.949, 3.075, 6.977], [9.174, 3.035, 7.718], [0.988, 7.881, 5.749], [6.43, 5.668, 10.247], [9.058, 6.477, 15.622], [4.939, 6.402, 5.09], [7.831, 2.153, 5.66], [1.55, 0.732, 10.92], [10.467, 6.323, 9.576], [4.55, 7.909, 7.17], [4.911, 2.257, 9.636], [6.599, 3.22, 7.718], [0.977, 0.293, 7.632], [2.572, 4.368, 7.851], [7.737, 2.361, 11.622], [0.101, 10.17, 8.844], [10.332, 6.628, 11.199], [7.568, 8.993, 10.168], [10.41, 6.859, 5.028], [6.522, 8.986, 12.346], [3.802, 6.824, 6.205], [7.965, 2.434, 10.003], [9.294, 2.764, 6.094], [7.604, 4.856, 9.443], [5.089, 1.95, 5.822], [7.603, 8.06, 11.474], [2.903, 4.137, 9.431], [7.906, 3.385, 8.695], [1.358, 1.468, 12.31], [3.947, 0.714, 7.723], [4.571, 0.088, 12.91], [9.305, 6.053, 7.245], [0.146, 0.655, 10.124], [6.349, 5.993, 7.2], [10.333, 5.241, 11.963], [3.531, 2.83, 10.291], [7.565, 9.588, 8.694], [6.233, 4.165, 5.263], [2.264, 9.792, 11.221], [6.339, 5.727, 5.593], [6.504, 0.295, 8.468], [5.024, 0.739, 9.002], [1.942, 8.378, 10.488], [2.498, 0.951, 5.578], [7.126, 8.416, 7.675], [6.422, 2.822, 6.131], [9.533, 4.225, 5.369], [9.184, 7.72, 11.633], [5.835, 6.96, 9.439], [5.168, 4.888, 10.803], [2.53, 1.596, 9.98], [5.906, 7.376, 7.905], [0.736, 9.3, 15.48], [6.763, 5.584, 17.794], [8.355, 4.697, 18.419], [8.541, 7.252, 23.378], [1.594, 3.036, 19.71], [1.537, 8.507, 21.794], [3.433, 1.985, 19.546], [1.541, 0.532, 21.988], [3.29, 9.919, 22.277], [5.04, 8.507, 21.796], [4.847, 8.468, 19.659], [-0.207, 6.103, 23.801], [3.29, 3.296, 23.748], [8.54, 5.78, 21.992], [-0.21, 8.542, 23.75], [5.038, 3.256, 21.792], [6.786, 3.295, 23.748], [6.79, 8.545, 23.753], [3.291, 0.856, 23.802], [2.326, 8.062, 15.166], [1.412, 2.852, 14.347], [1.576, 4.474, 18.143], [3.29, 4.667, 22.277], [-0.21, 9.917, 22.28], [3.572, 4.935, 16.456], [2.212, 0.068, 14.312], [-0.209, 3.294, 23.746], [6.789, 0.855, 23.807], [1.541, 3.257, 21.792], [1.34, 9.66, 17.689], [8.031, 6.766, 16.838], [3.291, 6.105, 23.804], [6.374, 4.666, 15.939], [8.539, 8.507, 21.796], [5.042, 0.531, 21.988], [-0.204, 0.536, 18.412], [5.644, 7.162, 14.904], [5.039, 5.781, 21.989], [5.412, 6.745, 18.672], [6.79, 9.918, 22.282], [4.797, 3.457, 14.255], [1.542, 7.252, 23.376], [4.766, 3.366, 16.374], [5.032, 9.62, 18.062], [8.637, 3.186, 19.742], [8.539, 0.531, 21.993], [-0.196, 1.933, 19.957], [5.041, 2.002, 23.376], [6.552, 9.613, 20.086], [8.54, 2.003, 23.377], [5.04, 7.252, 23.378], [6.788, 6.106, 23.802], [3.264, 9.705, 20.087], [3.46, 5.529, 18.403], [7.028, 1.824, 19.667], [-0.209, 0.855, 23.802], [1.541, 2.004, 23.375], [-0.164, 4.445, 20.136], [9.509, 2.591, 17.716], [1.442, 8.599, 19.624], [6.789, 4.668, 22.277], [0.008, 9.931, 20.065], [-0.209, 4.668, 22.276], [9.998, 7.765, 15.529], [3.386, 3.278, 11.822], [6.742, 4.324, 20.214], [6.717, 0.227, 18.453], [1.543, 5.782, 21.985], [10.396, 1.225, 13.767], [3.286, 8.546, 23.747], [8.539, 3.256, 21.793], [5.261, 2.912, 19.767], [3.306, 4.483, 20.119], [10.059, 5.204, 16.036], [3.273, 5.707, 11.262], [4.467, 9.945, 15.598], [4.057, 8.63, 14.311], [0.232, 0.829, 15.908], [0.091, 7.367, 19.135], [3.006, 7.337, 19.05], [10.239, 5.632, 18.327], [5.862, 5.422, 13.927], [3.216, 1.801, 13.821], [0.456, 3.019, 16.346], [8.506, 10.438, 17.787], [3.318, 1.997, 15.968], [8.218, 5.943, 14.282], [9.412, 2.751, 14.844], [10.16, 9.838, 13.845], [4.154, 6.425, 13.042], [1.467, 1.818, 17.994], [5.377, 1.753, 17.676], [4.954, 10.256, 10.335], [9.184, 4.232, 13.358], [3.389, 0.568, 17.808], [5.145, 4.225, 18.223]]}, "run_times": ["melt and quench of 2 cells with the learned potential PET-MAD, 64 runs (168 atoms): 2,762 to 5,632 s each on 4 vCPUs (AMD EPYC, Intel Xeon).", "r²SCAN relaxation, 128 runs (168 atoms): 359 to 2,607 s each on 16 vCPUs (AMD EPYC, Intel Xeon).", "HSE06 single point, 4 runs (168 atoms): 468 to 1,078 s each on 16 vCPUs (AMD EPYC, Intel Xeon)."]}